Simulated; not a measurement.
{"formula": "Li3AuO3", "space_group": "P4_2/mnm", "property": "band gap", "method": {"name": "HSE06, without phonons or spin–orbit coupling, but for the values that name the coupling", "program": "dft", "known_error": "In our one test on a compound with trivalent Cu, Ag or Au, the mixed-valent AgO, HSE06's gap was a few tenths of an eV narrower than the measured one, though it often overstates other metals' gaps between d levels."}, "notes": ["If this gap lies between the filled and the empty d levels of Au, excitations within that shell can absorb light far below it.", "The change that spin–orbit coupling makes to the gap is from HSE06 made self-consistent with it."], "values": {"band_gap_eV": 3.6, "gap_type": "indirect", "valence_top_at": "Γ", "conduction_bottom_at": "A", "least_direct_gap_eV": 3.82, "least_direct_gap_at": "Γ", "band_gap_with_spin_orbit_eV": 3.65, "least_direct_gap_with_spin_orbit_eV": 3.86}, "structure": {"cell": {"a": 9.11, "c": 3.56}, "sites": [["Li", "4f", 0.1674, 0.1674, 0], ["Li", "8i", 0.1411, 0.5917, 0], ["Au", "4f", 0.3819, 0.3819, 0], ["O", "4g", 0.3931, 0.6069, 0], ["O", "8i", 0.1636, 0.381, 0]], "relaxed_in": "r²SCAN", "starting_structure": "a measured one from the Crystallography Open Database"}, "ground_state": {"method": "r²SCAN", "program": "dft", "energy_above_hull_meV_per_atom": 0, "band_gap_eV": 2.33, "band_gap_with_spin_orbit_eV": 2.35, "magnetic_order": "none"}, "notes_on_the_results": {"notes": ["In hindsight, the test on AgO probably shows no error of HSE06's."]}, "run_times": {"this_property": ["HSE06 single point with band energies, 2 runs (28 atoms, bands at 2 k-points): 17 s (12 k-points) and 41 s (32 k-points) on 16 vCPUs (AMD EPYC).", "HSE06+SOC single point with band energies (28 atoms, 12 k-points, bands at 2 k-points): 75 s on 32 vCPUs (AMD EPYC).", "Together these used 55 vCPU-minutes."]}}